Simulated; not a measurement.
{"formula": "ZnSc2S4", "space_group": "Fd-3m", "property": "point defect", "of": {"defect": "Zn on Sc's site"}, "method": {"name": "HSE06 supercell at one k-point, with the atoms held where r²SCAN left them after a search in PBEsol, and corrected for its size", "program": "VASP 6.6.1, with our DFT code for the band gap and the permittivities, and pydefect 0.10.1 for the correction", "known_error": "This sort of defect wasn't checked systematically, but donors' levels deeper than 0.1 eV were 0.3 eV from measured ones on average, and anion vacancies' 0.5 eV; it binds localised holes less deeply than our study in r²SCAN, by up to 2 eV in the widest gaps."}, "notes": ["Charges from +1 to −1 were calculated, in a supercell of 56 atoms whose images lie 10.5 Å apart. There, at one mean-value k-point, away from Γ, VASP relaxed nine defect structures with PBEsol, and then, with r²SCAN, the best at each charge that the defect held. A relaxation stops, often at its first step in the second functional, once it is predicted to gain under 4 meV more in the first or 8 meV in the second, and that gain is counted. One that runs out of steps may have up to 50 meV left. The size correction (after Kumagai and Oba) uses a static permittivity of 15.4.", "This Zn has no valence electron left to give once the defect's charge is −1, so at +1 the further holes are on the host's atoms. Only the nearest neighbours are listed, so longer bonds may be left out."], "caution": "The crystal's structure or ground state is in some doubt; see the notes after the results.", "values": {"host_band_gap_eV": 1.57, "stable_charges": [1, -1], "transition_levels": [{"charges": "+1/-1", "above_valence_band_eV": 0.27, "below_conduction_band_eV": 1.3}]}, "structure": {"origin_choice": 2, "cell": {"a": 10.491}, "sites": [["Zn", "8a", 0.125, 0.125, 0.125], ["Sc", "16d", 0.5, 0.5, 0.5], ["S", "32e", 0.2545, 0.2545, 0.2545]], "relaxed_in": "r²SCAN", "starting_structure": "a calculated one from the Materials Project"}, "ground_state": {"method": "r²SCAN", "program": "our DFT code", "energy_above_hull_meV_per_atom": 3, "magnetic_order": "none"}, "notes_on_the_results": {"notes": ["VASP then ran HSE06 on three of the defect's structures and on the perfect cell, with the atoms held. Those are the states that were stable in r²SCAN or might become so, and the hybrid hasn't tested any other charge. The valence-band top is the perfect cell's highest level, moved by r²SCAN's step from its k-point to the true top, and the gap of 1.6 eV is HSE06's by our DFT code.", "As the Fermi level rises through the gap, the defect's charge goes from +1 to −1. (+1/−1) lies 0.27 eV above the valence-band top and 1.30 eV below the conduction-band bottom. It takes more than one electron at once (negative U), and there the charge 0 lies 0.16 eV higher.", "Counting from the valence-band top, the study from r²SCAN's energies, in the same gap, has (+1/0) at 0.10 eV; (0/−1) at 0.24 eV. That study's energy at a charge of 0 isn't plain r²SCAN's, whose self-interaction tends to spread a carrier. The trapped hole's energy is taken from its orbital, as calculated in the same structure without that carrier.", "At a charge of −1, it has 6 S at 2.52 to 2.58 Å, where Sc had 6 S at 2.58 Å. At a charge of +1, it has 5 S at 2.26 to 2.68 Å, where Sc had 6 S at 2.58 Å (of which 1 S is now 3.49 Å away), and lies 1.0 Å off the site, and 2 S atoms have moved 0.7 to 0.8 Å towards the defect's site, and two S have formed a bond of 2.13 Å.", "The remaining notes are on the crystal's structure and ground state.", "Learned potentials relaxed some other structures of this formula and put them higher, and DFT didn't calculate them, so one may still be lower.", "At its size, the gap in r²SCAN is typically 20 to 40% too narrow, by our tests, and can be under half the real one."]}, "run_times": {"this_property": ["Our DFT code, r²SCAN single point (14 atoms, 3×3×3 k-mesh): 7 s on 4 vCPUs (AMD EPYC).", "Our DFT code, HSE06 single point (14 atoms, 4×4×4 k-mesh): 33 s on 16 vCPUs (AMD EPYC).", "Our DFT code, r²SCAN single point with band energies (14 atoms, 4×4×4 k-mesh, bands at 4 k-points): 10 s on 4 vCPUs (AMD EPYC).", "Our DFT code, r²SCAN DFPT Γ-point phonons, permittivity and Born charges with their ground state (14 atoms, 5×5×5 k-mesh, further k-points of its own for the field's response): 49 s on 16 vCPUs (AMD EPYC).", "pydefect, finite-size charge corrections, 14 runs: 2 to 3 s each on 4 vCPUs, summing to 36 s.", "Its runs, timed or not, include those on the perfect crystal, and the semilocal search for the defect's structures."]}}